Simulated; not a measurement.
{"formula": "C15H17NO3", "space_group": "P2_1", "property": "orbital make-up of the electronic states", "method": {"name": "r²SCAN+rVV10, with Löwdin's projections of the states", "program": "our DFT code", "known_error": "In our tests on 61 crystals, our DFT code and VASP agreed within 0.05 eV on a centre and 1 point on a share nine times in ten, but another choice of orbitals often changes a share by 10 to 60% of itself, and typically moves a centre by 0.1 eV, or by 0.3 for an early metal's d and 0.7 for a metal's p."}, "notes": ["Our DFT code projects the states on free atoms' orbitals, made orthogonal by Löwdin's method, and our own script averages over energy, so counts and shares are approximate.", "A shell's centre is the mean energy of the middle 80% of its filled states, over all its element's atoms, and its marks are the means around their 10% and 90% points. Its count includes its share of the bonds, so a formally empty shell has one too.", "Energies are from the valence-band top, and states are counted down to −12 eV. A shell may have gaps between its marks, so its centre is a mean and needn't be a level. Weight in a distant band can pull a mark far out, and the centre too.", "The shares of the highest filled and the lowest empty state are means over any states that are degenerate with them. Those within 0.3 eV can differ, since a flatter band nearby can outweigh that state.", "The rest of the states lies in shells that aren't named, such as most elements' outer s, or in no orbital, as between the atoms.", "The remaining notes are on the crystal's structure and ground state.", "In a crystal of molecules, the gap in r²SCAN+rVV10 was typically 35 to 45% narrower than by G₀W₀ in our tests."], "caution": "Some of these results are doubtful; see the notes after them.", "structure": {"cell": {"a": 9.989, "b": 5.912, "c": 11.244, "beta": 104.5}, "sites": [["C", "2a", 0.0195, 0, 0.2522], ["C", "2a", 0.0395, 0.2115, 0.3078], ["C", "2a", 0.0592, 0.8005, 0.6374], ["C", "2a", 0.0995, 0.377, 0.7489], ["C", "2a", 0.179, 0.6788, 0.639], ["C", "2a", 0.1892, 0.8138, 0.0058], ["C", "2a", 0.1984, 0.4661, 0.6945], ["C", "2a", 0.2885, 0.4434, 0.0859], ["C", "2a", 0.2947, 0.6942, 0.1085], ["C", "2a", 0.2854, 0.7735, 0.5784], ["C", "2a", 0.2941, 0.6401, 0.4637], ["C", "2a", 0.3775, 0.3364, 0.0145], ["C", "2a", 0.4021, 0.2797, 0.1498], ["C", "2a", 0.4685, 0.8572, 0.7667], ["C", "2a", 0.4859, 0.1607, 0.4142], ["H", "2a", 0.0444, 0.966, 0.5941], ["H", "2a", 0.0963, 0.9333, 0.2084], ["H", "2a", 0.0858, 0.7434, -0.0034], ["H", "2a", 0.1325, 0.3051, 0.3074], ["H", "2a", 0.1164, 0.2121, 0.7924], ["H", "2a", 0.1836, 0.9947, 0.0235], ["H", "2a", 0.1858, 0.3712, 0.0746], ["H", "2a", 0.215, 0.7927, 0.9176], ["H", "2a", 0.2529, 0.4695, 0.4644], ["H", "2a", 0.245, 0.7285, 0.3794], ["H", "2a", 0.2742, 0.7312, 0.1978], ["H", "2a", 0.2659, 0.9526, 0.557], ["H", "2a", 0.2914, 0.3689, 0.6971], ["H", "2a", 0.3393, 0.2023, 0.9497], ["H", "2a", 0.3649, 0.1192, 0.1741], ["H", "2a", 0.3993, 0.7552, 0.1135], ["H", "2a", 0.4552, 0.4453, 0.9921], ["O", "2a", 0.3626, 0.1299, 0.3821], ["O", "2a", 0.3916, 0.0007, 0.7907], ["O", "2a", 0.4398, 0.6188, 0.4703], ["N", "2a", 0.4269, 0.7437, 0.6538]], "relaxed_in": "r²SCAN+rVV10", "starting_structure": "a measured one from the Crystallography Open Database"}, "values": {"filled_shells": {"C 2p": {"electrons_per_atom": 2.8, "centre_eV": -4.15, "lower_mark_eV": -8.6, "upper_mark_eV": -0.6}, "H 1s": {"electrons_per_atom": 0.7, "centre_eV": -4.77, "lower_mark_eV": -9.3, "upper_mark_eV": -1.9}, "O 2p": {"electrons_per_atom": 4.5, "centre_eV": -3.21, "lower_mark_eV": -7.0, "upper_mark_eV": -0.5}, "N 2p": {"electrons_per_atom": 3.3, "centre_eV": -4.83, "lower_mark_eV": -10.5, "upper_mark_eV": -0.6}}, "shares_within_0.3_eV_of_the_valence_band_top_percent": {"C 2p": 85, "O 2p": 10, "N 2p": 3, "H 1s": 1, "the rest": 1}, "shares_within_0.3_eV_of_the_conduction_band_bottom_percent": {"C 2p": 67, "O 2p": 23, "H 1s": 2, "N 2p": 1, "the rest": 6}, "shares_of_the_highest_filled_state_percent": {"C 2p": 82, "O 2p": 12, "N 2p": 3, "H 1s": 1, "the rest": 1}, "shares_of_the_lowest_empty_state_percent": {"C 2p": 70, "O 2p": 20, "H 1s": 2, "N 2p": 1, "the rest": 7}}, "ground_state": {"method": "r²SCAN+rVV10", "program": "our DFT code", "energy_above_hull_meV_per_atom": 178, "magnetic_order": "none"}, "notes_on_the_results": {"notes": ["What a shell has below the lowest energy that is counted, as in the 2s bands of N, O and F, is left out, so its count can be short. That limit may run through a band here, so the marks and centres of N 2p may depend on it.", "The remaining notes are on the crystal's structure and ground state.", "Its volume ends 5% smaller than in the measured structure from which it began. The calculation leaves out thermal and zero-point expansion."]}, "run_times": {"this_property": ["Our DFT code, r²SCAN+rVV10 single point with density of states (72 atoms, 45 k-points, 300-point k-mesh for the density of states): 3.2 min on 16 vCPUs (AMD EPYC)."]}}